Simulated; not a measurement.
{"material": "amorphous Si₉₃O₇ at 2.376 g/cm³", "family": "covalent amorphous films", "design": {"base": "Si", "second": "O", "second_percent": 7, "third": null, "third_percent": 0, "fourth": null, "fourth_percent": 0, "packing": 101}, "nominal_atomic_percent": {"O": 7.0, "Si": 93.0}, "method": "One cell of this glass, which learned potentials quenched from the melt and DFT then relaxed. One cell's values scatter about the glass's. Springs hindered gas molecules from forming while it was hot, and where there is Si they also hinder any O from bonding to C or H. The density is an input. So fast a quench leaves far more dangling bonds than a real film has, and the composition may really crystallise or unmix. VASP then calculated the cells in r²SCAN+rVV10 at one k-point, without spin. A learned potential proposes how the ions follow a strain or a field, and directions in which it slides are pinned. That can leave one cell's modulus a fifth too high. The moduli are Voigt's averages, an upper bound. Neighbours are counted within 0.4 Å of the sum of their covalent radii but not across four-membered rings, and their means are over the atoms other than hydrogen. The mean bond length averages each kind of bond's median, and leaves out bonds to hydrogen. The formation energy is from the elements' crystals and molecules, with no correction. The electrons' responses are plain r²SCAN's. The spectrum is of independent electrons on a finer mesh, with the empty bands raised by HSE06's shift. The index is at 633 nm, from ε∞ in a finite field, with that spectrum's dispersion.", "check_against_measurements": {"summary": "Against measurements on deposited films, at their measured densities, this method's mean error, and its root-mean-square error in a change, were: Young's modulus 15% high and 31% (9 cases, and 4 with no value); index 31% high and 76% (10 cases, and 7 with no value); dielectric constant κ 4% low and 23% (13 cases, and 1 with no value). Over amorphous materials of all sorts, they were 1% high and 2% for 50 bond lengths, and 1% high and 13% for 53 coordination numbers. The index did no better than predicting no change. No formation energy or thermal conductivity was compared.", "properties": {"Young's modulus": {"bar": "missed, with an error in a change of 31%, against a bar of 22% and 143% for predicting no change", "least_change_taken_as_resolved": "37%"}, "dielectric constant κ": {"bar": "missed, with an error in a change of 23%, against a bar of 15% and 40% for predicting no change", "least_change_taken_as_resolved": "27%"}, "mean bond length": {"bar": "missed, with an error in a change of 2.7% among films, against a bar of 2% and 22% for predicting no change", "least_change_taken_as_resolved": "4%"}, "mean coordination number": {"bar": "missed, with an error in a change of 13% (15% among films), against a bar of 10% and 69% for predicting no change", "least_change_taken_as_resolved": "17%"}}, "failed": {"refractive index": "an error in a change of 76%, against a bar of 3.5% and 18% for predicting no change"}}, "atoms_in_the_cell": {"O": 7, "Si": 93}, "density_g_per_cm3": 2.376, "youngs_modulus_gpa": 112.308, "mean_coordination": 3.82, "mean_bond_length_angstrom": 2.304, "formation_energy_ev_per_atom": -0.033, "pressure_gpa": 1.191, "static_dielectric_constant": 18.443, "refractive_index": 4.291, "bulk_modulus_gpa": 78.748, "shear_modulus_gpa": 44.485, "electronic_dielectric_constant": 15.824, "hse06_gap_between_levels_at_gamma_ev": 0.732, "failures": [], "structure_from_the_learned_potential": {"cubic_cell_side_angstrom": 12.394, "positions_angstrom": {"O": [[2.628, 10.761, 7.506], [5.924, 12.387, 10.735], [5.264, 1.369, 8.664], [4.553, 12.296, 6.279], [4.984, 11.166, 8.552], [6.363, 8.871, 4.576], [4.669, 9.722, 6.295]], "Si": [[11.276, 0.917, 9.809], [4.565, 0.192, 11.694], [2.062, 3.584, 8.141], [2.107, 7.633, 10.771], [11.954, 11.177, 9.008], [8.301, 9.83, 0.739], [7.316, 4.074, 9.702], [10.327, 10.67, 7.404], [6.536, 5.707, 3.832], [0.176, 0.597, 6.052], [9.418, 4.12, 10.628], [10.338, 1.697, 3.127], [6.945, 0.205, 3.517], [0.062, 1.867, 4.104], [0.04, 8.015, 1.477], [3.886, 7.001, 6.072], [1.954, 1.342, 7.443], [8.158, 4.124, 4.197], [7.387, 11.921, 1.323], [1.577, 6.947, 6.734], [0.579, 9.014, 11.9], [1.305, 11.163, 12.276], [9.038, 10.254, 10.949], [7.461, 7.655, 4.639], [4.539, 5.055, 4.953], [8.429, 6.919, 6.64], [11.896, 10.65, 5.712], [0.674, 4.444, 9.8], [0.941, 4.707, 6.385], [9.131, 0.168, 10.384], [4.752, 9.071, 4.766], [3.869, 2.31, 0.022], [4.198, 10.983, 7.143], [9.765, 5.315, 5.682], [6.031, 6.069, 1.614], [5.125, 11.355, 1.182], [11.114, 3.331, 9.298], [3.131, 4.41, 3.219], [5.804, 2.886, 8.383], [9.467, 8.493, 3.836], [1.849, 11.698, 8.654], [7.125, 5.481, 7.846], [8.495, 1.116, 0.009], [1.556, 2.185, 0.485], [8.53, 3.472, 0.323], [10.875, 1.681, 7.237], [6.707, 8.108, 0.654], [9.489, 8.535, 7.867], [0.96, 4.025, 4.145], [10.963, 7.566, 9.349], [4.632, 9.175, 0.636], [11.597, 5.143, 3.037], [4.138, 4.409, 8.902], [6.562, 4.796, 12.028], [0.777, 6.738, 9.016], [8.992, 0.318, 4.569], [2.829, 5.835, 12.126], [3.683, 6.215, 1.858], [1.024, 4.388, 12.144], [4.863, 11.404, 3.519], [9.786, 6.47, 0.693], [11.002, 10.944, 1.964], [3.522, 0.918, 3.578], [3.718, 1.282, 5.89], [8.652, 1.228, 6.746], [11.149, 4.009, 7.011], [4.37, 4.297, 11.26], [8.12, 11.93, 8.345], [9.647, 3.853, 2.458], [4.443, 2.675, 2.318], [7.165, 6.941, 11.056], [12.014, 5.82, 0.905], [0.417, 8.419, 5.253], [10.108, 8.662, 1.63], [5.797, 8.14, 9.556], [3.619, 8.39, 2.646], [1.458, 0.941, 2.569], [0.019, 0.734, 11.903], [9.478, 6.463, 10.796], [10.561, 0.625, 1.016], [5.976, 12.357, 9.102], [6.413, 2.485, 3.632], [11.241, 9.531, 10.508], [5.024, 6.467, 8.034], [2.982, 11.253, 10.681], [7.41, 3.323, 6.703], [5.302, 2.98, 5.684], [11.061, 6.926, 4.51], [3.937, 9.077, 10.76], [7.74, 9.53, 9.067], [0.93, 11.106, 2.184], [10.191, 10.735, 4.15], [1.422, 8.983, 3.135]]}}, "structure_relaxed_by_dft": {"cubic_cell_side_angstrom": 12.394, "positions_angstrom": {"O": [[2.623, 10.745, 7.481], [5.923, 12.381, 10.756], [5.144, 1.399, 8.745], [4.56, 12.299, 6.288], [4.945, 11.171, 8.573], [6.37, 8.926, 4.527], [4.703, 9.731, 6.278]], "Si": [[11.251, 0.913, 9.804], [4.572, 0.201, 11.726], [2.045, 3.581, 8.185], [2.128, 7.63, 10.779], [11.934, 11.168, 8.959], [8.295, 9.813, 0.756], [7.623, 3.818, 9.039], [10.349, 10.685, 7.315], [6.526, 5.712, 3.91], [0.243, 0.557, 6.016], [9.313, 4.1, 10.607], [10.33, 1.696, 3.092], [6.953, 0.2, 3.535], [0.046, 1.861, 4.1], [0.066, 8.026, 1.419], [3.844, 7.051, 6.078], [1.973, 1.334, 7.452], [8.179, 4.152, 4.242], [7.37, 11.928, 1.33], [1.556, 6.94, 6.749], [0.584, 9.03, 11.855], [1.292, 11.172, 12.248], [9.029, 10.249, 10.965], [7.443, 7.697, 4.597], [4.544, 5.065, 5.051], [8.387, 6.958, 6.6], [11.944, 10.621, 5.663], [0.664, 4.448, 9.836], [0.933, 4.691, 6.423], [9.105, 0.148, 10.354], [4.754, 9.169, 4.699], [3.919, 2.314, 0.078], [4.201, 10.971, 7.141], [9.769, 5.334, 5.721], [6.004, 6.065, 1.706], [5.1, 11.347, 1.215], [11.092, 3.36, 9.336], [3.153, 4.395, 3.288], [5.635, 2.901, 8.332], [9.489, 8.446, 3.819], [1.843, 11.677, 8.641], [7.009, 5.629, 7.801], [8.468, 1.098, 12.377], [1.574, 2.185, 0.487], [8.454, 3.445, 0.31], [10.923, 1.631, 7.181], [6.688, 8.08, 0.686], [9.493, 8.556, 7.816], [0.967, 4.009, 4.181], [10.935, 7.555, 9.315], [4.616, 9.164, 0.642], [11.612, 5.132, 3.039], [4.085, 4.476, 8.963], [6.564, 4.85, 12.177], [0.764, 6.742, 9.029], [9.039, 0.243, 4.524], [2.885, 5.844, 12.153], [3.662, 6.213, 1.926], [1.069, 4.397, 12.159], [4.856, 11.432, 3.563], [9.821, 6.446, 0.668], [10.968, 10.927, 1.893], [3.511, 0.948, 3.598], [3.745, 1.302, 5.917], [8.718, 1.064, 6.71], [11.149, 3.989, 7.042], [4.447, 4.284, 11.3], [8.026, 11.92, 8.362], [9.626, 3.871, 2.461], [4.499, 2.689, 2.388], [7.14, 6.916, 11.082], [12.063, 5.82, 0.925], [0.431, 8.403, 5.233], [10.118, 8.625, 1.621], [5.807, 8.163, 9.583], [3.598, 8.4, 2.66], [1.457, 0.941, 2.571], [0.012, 0.752, 11.886], [9.438, 6.455, 10.76], [10.54, 0.623, 0.989], [5.916, 12.39, 9.116], [6.446, 2.491, 3.777], [11.217, 9.53, 10.491], [4.915, 6.54, 8.082], [2.981, 11.295, 10.685], [7.658, 3.299, 6.704], [5.339, 3.021, 5.878], [11.084, 6.901, 4.525], [3.937, 9.111, 10.769], [7.758, 9.547, 9.052], [0.916, 11.114, 2.138], [10.241, 10.686, 4.098], [1.399, 9.003, 3.104]]}}, "run_times": ["melt and quenches on learned NEPs in LAMMPS, and an anneal on PET-MAD-S 1.6, 6 runs (100 atoms): 2,596 to 4,026 s each on 4 vCPUs (AMD EPYC).", "r²SCAN+rVV10 relaxation in VASP, 6 runs (100 atoms): 386 to 3,046 s each on 16 vCPUs (AMD EPYC, Intel Xeon).", "r²SCAN response to a field in VASP, 4 runs (100 atoms): 1,372 to 2,718 s each on 16 vCPUs (AMD EPYC).", "r²SCAN+rVV10 force constants in VASP, 4 runs (100 atoms): 910 to 1,575 s each on 16 vCPUs (AMD EPYC).", "r²SCAN+rVV10 elastic constants in VASP, 6 runs (100 atoms): 1,148 to 1,793 s each on 16 vCPUs (AMD EPYC, Intel Xeon).", "HSE06 levels in VASP, 4 runs (100 atoms): 149 to 424 s each on 16 vCPUs (AMD EPYC).", "r²SCAN optical spectrum in VASP, 4 runs (100 atoms): 818 to 1,618 s each on 16 vCPUs (AMD EPYC, Intel Xeon)."]}